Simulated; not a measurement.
{"formula": "Na3PuI6", "space_group": "C2", "property": "magnetic ordering temperature, exchange couplings and magnons", "method": {"name": "r²SCAN+U (U = 1 eV on Pu) fit to collinear orders' energies, with a classical Monte Carlo", "program": "The DFT code and UppASD 6.0.2", "known_error": "Our tests had too few crystals with such spins to give its error."}, "notes": ["These values belong to the calculated collinear order, which may well not be the real one, and another order would have others.", "The couplings are from the energies of collinear orders, with the relaxed crystal held. 14 runs were made, in cells of up to 40 atoms. The k-meshes have 9 to 18 points.", "The Curie–Weiss temperature is much rougher than an ordering temperature, and can have the wrong sign where couplings compete.", "With the same couplings, quantum spins S would have mean-field and Curie–Weiss temperatures (S + 1)/S times as large as these classical ones.", "With a U the couplings and magnons may still be too strong. Classical spins order too low, which can hide that in the temperature.", "The remaining notes are on the crystal's structure and ground state.", "r²SCAN+U can choose the wrong magnetic order, or give one to a crystal that really has none."], "caution": "Some of these results are doubtful; see the notes after them.", "structure": {"cell": {"a": 7.931, "b": 13.654, "c": 7.897, "beta": 109.85}, "sites": [["Na", "2a", 0, 0, 0], ["Na", "2a", 0, 0.3341, 0], ["Na", "2b", 0, 0.8356, 0.5], ["Pu", "2a", 0, 0.6656, 0], ["I", "4c", 0.2394, 0.8281, 0.2452], ["I", "4c", 0.2413, 0.6688, 0.7603], ["I", "4c", 0.2454, 0.5032, 0.2409]], "relaxed_in": "r²SCAN+U (U = 1 eV on Pu)", "starting_structure": "a calculated one, made by putting other elements into a structure from the Materials Project or the Crystallography Open Database and relaxing it with the learned potential PET-OMat"}, "values": {"curie_temperature_K": null}, "ground_state": {"method": "r²SCAN+U", "program": "dft", "energy_above_hull_meV_per_atom": 3, "magnetic_order": "ferromagnetic", "kind_of_order_is_decided_in_this_method": false}, "notes_on_the_results": {"notes": ["The fit is too poor for any of the figures below to be given as a value. Such a misfit comes from couplings of more than two spins, from orbitals that are filled differently in different orders, or from longer couplings than could be fitted.", "They are fitted to E = −Σ J e·e over pairs of unit vectors, so a positive J favours parallel spins. There are 4 couplings, out to 9.1 Å, which take in those of longer bonds. Of the couplings, 2 are too small to tell from none, and taken as none. The fit misses the energies by 0.01 meV per spin, where those energies span 0.04 meV per spin. The spins are Pu 5.0 μB, by the orders' net moments. Spin–orbit coupling is left out, and the functional describes the f moments of Pu badly, so what follows may be far from the truth.", "The chief couplings in meV, each with the first atom's number of such neighbours: Pu–Pu 0.00 (2 at 7.90 Å), −0.01 (2 at 7.93 Å).", "All of one atom's couplings add up to: Pu −0.04 meV.", "Cooled in UppASD, the model ends in a spiral or canted state, 0.04 meV per spin below this order. In that state the Pu–Pu pairs at 7.90 Å that are parallel in this order have a mean cosine of −1.00, and the Pu–Pu pairs at 7.93 Å that are parallel in this order have a mean cosine of −1.00.", "In a classical Monte Carlo (UppASD) the cooled state orders at 0.05 K, against 0.14 K in mean field. That state isn't the collinear order that was calculated. In one direction its order has next to no stiffness, since its layers or chains are hardly coupled or since couplings cancel, and a lone layer or chain of such spins never quite orders. So the Monte Carlo's figure is only an estimate: the temperature at which the order spreads across the finite sample that was simulated, or across one of its layers. Whether and where the real crystal orders would depend on its anisotropy and on quantum fluctuations, which are left out. The Curie–Weiss temperature is −0.14 K for these classical spins.", "The remaining notes are on the crystal's structure and ground state.", "The ground state's moments on plutonium are the spins alone, without the orbital moments that spin–orbit coupling brings. The real moments on plutonium, and their order, may be quite different, or they may vanish.", "The magnetic order is undecided, since the lowest states are too close to rank with confidence. The spins lie 7.9 Å or more apart and hardly couple, so they would be paramagnetic at all but the lowest temperatures.", "The gap depends on the order: in r²SCAN+U and on the same k-points, another state, with opposed spins and no net moment, has a gap that is 0.12 eV wider."]}, "run_times": {"this_property": ["r²SCAN+U single point, 6 runs (20 atoms, 12 k-points, spin-polarised): 3.3 to 7.8 min each on 4 vCPUs (Intel Xeon), summing to 34 min.", "r²SCAN+U single point, 8 runs (spin-polarised): from 57 s (20 atoms, 12 k-points) to 10 min (40 atoms, 9 k-points) on 16 vCPUs, summing to 31 min.", "UppASD, classical Heisenberg Monte Carlo temperature scan with the model's ground state (1 spin and 2 couplings per cell, supercells of some thousands of spins): 51 s on 16 vCPUs (AMD EPYC).", "Together these used 11 vCPU-hours."]}}